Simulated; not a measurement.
{"formula": "Ag2CdSiSeS3", "space_group": "Cm", "property": "Seebeck coefficient against doping and temperature", "of": {"carriers": "holes"}, "method": {"name": "Boltzmann equation at a constant relaxation time, on r²SCAN's bands with spin–orbit coupling", "program": "The DFT code and BoltzTraP2 26.3.1"}, "notes": ["BoltzTraP2 interpolated the bands from 330 k-points that symmetry leaves distinct, and misses further points near the edges by about 1 meV.", "Each mass is that of one parabolic band with as many holes and the same conductivity or Seebeck coefficient.", "The values without an axis are for grains of all orientations side by side. In so low a symmetry the axes are the conductivity's principal ones, which are found anew at each doping and temperature.", "While one sign of carrier conducts, the coefficient depends on how the relaxation time changes with energy, and not on its length. The second set of values has scattering in proportion to the density of states, which in doped crystals missed measurements by more, nearly always falling short, and sometimes had the wrong sign.", "The highest power factor is sought among the dopings of 10¹⁷ to 10²¹ per cm³ that give the coefficient the carriers' own sign, and leave the Fermi level within 0.5 eV of the gap.", "Doping only moves the Fermi level in the static crystal's bands, which is crude at 10²¹ per cm³. Phonon drag and polarons are left out, and whether the crystal can be so doped or so heated isn't calculated.", "The remaining notes are on the crystal's structure and ground state.", "r²SCAN puts Cu's and Ag's filled d levels too high, so such a compound's gap is typically 0.6 to 1.1 eV too narrow, and can close."], "caution": "Some of these results are doubtful; see the notes after them.", "structure": {"cell": {"a": 8.005, "b": 7.876, "c": 7.055, "beta": 124.02}, "sites": [["Ag", "4b", 0, 0.2284, 0], ["Cd", "2a", 0.4811, 0, 0.4862], ["Si", "2a", 0.9773, 0, 0.4823], ["Se", "2a", 0.321, 0, 0.7285], ["S", "2a", 0.8676, 0, 0.6972], ["S", "4b", 0.3756, 0.2827, 0.2621]], "relaxed_in": "r²SCAN", "starting_structure": "a calculated one from the Open Quantum Materials Database"}, "values": {"net_doping_per_cm3": [1e+18, 1e+19, 1e+20, 1e+21], "seebeck_coefficient_microvolt_per_K": {"300 K": [592, 394, 200, 55], "600 K": [671, 472, 276, 108], "900 K": [711, 524, 328, 146]}, "seebeck_coefficient_with_scattering_by_density_of_states_microvolt_per_K": {"300 K": [552, 356, 172, 6], "600 K": [624, 426, 230, 45], "900 K": [372, 465, 270, 82]}, "seebeck_coefficient_by_axis_microvolt_per_K": {"best conducting": {"300 K": [595, 397, 203, 56], "600 K": [671, 473, 276, 102], "900 K": [710, 518, 320, 133]}, "second": {"300 K": [586, 387, 192, 37], "600 K": [656, 458, 262, 99], "900 K": [698, 516, 320, 149]}, "third": {"300 K": [601, 404, 219, 119], "600 K": [750, 552, 359, 185], "900 K": [763, 611, 414, 218]}}, "conductivity_over_relaxation_time_1e18_per_ohm_m_s": {"300 K": [0.026, 0.26, 2.5, 20], "600 K": [0.023, 0.22, 2.2, 18], "900 K": [0.019, 0.19, 1.8, 16]}, "conductivity_over_relaxation_time_by_axis_1e18_per_ohm_m_s": {"best conducting": {"300 K": [0.05, 0.5, 4.9, 42], "600 K": [0.045, 0.44, 4.4, 36], "900 K": [0.037, 0.37, 3.6, 30]}, "second": {"300 K": [0.025, 0.24, 2.4, 15], "600 K": [0.02, 0.2, 1.9, 14], "900 K": [0.016, 0.15, 1.5, 12]}, "third": {"300 K": [0.0027, 0.027, 0.26, 3.9], "600 K": [0.0034, 0.034, 0.35, 4.6], "900 K": [0.0043, 0.042, 0.43, 4.9]}}, "undoped_seebeck_coefficient_microvolt_per_K": {"900 K": -487}, "undoped_seebeck_coefficient_with_scattering_by_density_of_states_microvolt_per_K": {"900 K": -661}, "undoped_seebeck_coefficient_by_axis_microvolt_per_K": {"best conducting": {"900 K": -319}, "second": {"900 K": -545}, "third": {"900 K": -654}}, "undoped_conductivity_over_relaxation_time_1e18_per_ohm_m_s": {"900 K": 0.0045}, "undoped_conductivity_over_relaxation_time_by_axis_1e18_per_ohm_m_s": {"best conducting": {"900 K": 0.0052}, "second": {"900 K": 0.0048}, "third": {"900 K": 0.0035}}, "undoped_carriers_of_each_sign_per_cm3": {"900 K": 3.3e+16}, "fermi_level_below_the_valence_band_top_eV": {"300 K": [-0.11, -0.05, 0.02, 0.16], "600 K": [-0.28, -0.16, -0.04, 0.14], "900 K": [-0.48, -0.3, -0.12, 0.1]}, "conductivity_mass_in_electron_masses": {"300 K": [1.1, 1.1, 1.1, 1.4], "600 K": [1.3, 1.3, 1.3, 1.6], "900 K": [1.5, 1.5, 1.5, 1.8]}, "seebeck_mass_in_electron_masses": {"300 K": [2.2, 2.1, 2.1, 1.9], "600 K": [2.0, 2.0, 2.0, 2.0], "900 K": [2.0, 2.0, 2.0, 2.0]}, "highest_power_factor_over_relaxation_time_1e10_W_per_m_K2_s": {"300 K": 10, "600 K": 23, "900 K": 34}, "doping_at_that_power_factor_per_cm3": {"300 K": 2e+20, "600 K": 5e+20, "900 K": 7e+20}, "seebeck_coefficient_at_that_power_factor_microvolt_per_K": {"300 K": 163, "600 K": 156, "900 K": 168}, "gap_of_these_bands_eV": 1.21}, "ground_state": {"method": "r²SCAN", "program": "dft", "energy_above_hull_meV_per_atom": 25, "magnetic_order": "none"}, "notes_on_the_results": {"notes": ["The undoped crystal's own electrons and holes change the coefficient by 10 μV/K or more up to 10¹⁸ per cm³ at 900 K, and the second set's often at heavier doping and lower temperature too. Those values hang on the gap, and on giving electrons and holes the same relaxation time. r²SCAN usually makes a gap too narrow. HSE06 gives these bands a gap of 1.85 eV.", "The bands have a gap of 1.21 eV, against a gap of 1.22 eV without spin–orbit coupling.", "Within 0.3 eV of their top, the valence bands have maxima at a point near k = (0.92, 0, −0.22) (2 valleys, in one spin–orbit branch), at the zone-boundary point k = (0, 1, 0) (one valley, in one spin–orbit branch, 0.02 eV lower), at Γ (one valley, 0.15 eV lower) and at Γ (one valley, 0.23 eV lower). Here k is in the reciprocal axes of the conventional cell. Valleys with a barrier of under 15 meV between them count as one. Where the coupling parts the spins, a valley that is named for a point may lie beside it.", "The undoped values hang on the gap, and the coefficient above all on the assumption that electrons and holes have the same relaxation time. At 900 K they hold only for a perfect crystal, since a real one's defects can outnumber so few carriers. At 300 and 600 K the gap is too wide for the sums to give them."], "on_the_method": {"known_error": "In our only tests with gaps over 1 eV in r²SCAN, on three oxides and TiCoSb, whose gaps reach 2.2 eV, it fell short of all 14 measured coefficients, typically by a third."}}, "run_times": {"this_property": ["r²SCAN+SOC single point with band energies, 4 runs (8 atoms, 60 k-points): from 13 s (bands at 5 k-points) to 51 s (bands at 181 k-points) on 16 vCPUs (AMD EPYC), summing to 2.0 min.", "BoltzTraP2, band interpolation and Boltzmann transport (8 atoms, 10 bands, 330 irreducible k-points): 17 s on 4 vCPUs (AMD EPYC).", "BoltzTraP2, band interpolation and search for valleys (8 atoms, 10 bands, 330 irreducible k-points): 14 s on 4 vCPUs (AMD EPYC).", "Together these used 34 vCPU-minutes."]}}